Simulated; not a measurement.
{"formula": "NaGaCl2F2", "space_group": "Cmcm", "property": "electric field gradients and quadrupole couplings", "method": {"name": "r²SCAN", "program": "dft", "known_error": "In our tests on 74 crystals, 83 quadrupole couplings of various elements lay typically 10% from the measured ones, and within 25% four times in five, though small ones can be far off."}, "notes": ["The gradients are for atoms at rest. Vzz is the tensor's principal value of largest size. A coupling is the size of eQVzz/h, for the isotope's tabulated quadrupole moment Q (Stone, IAEA, INDC(NDS)-0833, 2021).", "The remaining notes are on the crystal's structure and ground state.", "The gap of a halide in r²SCAN is typically 25 to 35% too narrow, by our tests."], "values": {"sites": {"Na": {"Vzz_1e21_V_per_m2": -1.19, "asymmetry": 0.43, "isotope": "23Na", "quadrupole_coupling_size_MHz": 2.98, "highest_NQR_line_MHz": 1.54}, "Ga": {"Vzz_1e21_V_per_m2": -2.81, "asymmetry": 0.79, "isotope": "69Ga", "quadrupole_coupling_size_MHz": 11.6, "highest_NQR_line_MHz": 6.39}, "Cl": {"Vzz_1e21_V_per_m2": 18.2, "asymmetry": 0.2, "Vzz_axis": "towards a neighbouring Ga", "isotope": "35Cl", "quadrupole_coupling_size_MHz": 35.9, "highest_NQR_line_MHz": 18.1}, "F": {"Vzz_1e21_V_per_m2": 11.4, "asymmetry": 0.16}}}, "structure": {"cell": {"a": 9.17, "b": 7.198, "c": 7.177}, "sites": [["Na", "4c", 0, 0.1098, 0.25], ["Ga", "4c", 0, 0.6504, 0.25], ["Cl", "8g", 0.1904, 0.4739, 0.25], ["F", "8f", 0, 0.1845, 0.5623]], "relaxed_in": "r²SCAN", "starting_structure": "a calculated one, made by putting other elements into a structure from the Materials Project or the Crystallography Open Database and relaxing it with the learned potential PET-OMat"}, "ground_state": {"method": "r²SCAN", "program": "dft", "energy_above_hull_meV_per_atom": 41, "magnetic_order": "none"}, "notes_on_the_results": {"notes": ["By Löwdin's projections, Cl's p orbital along the axis of Vzz holds 1.62 electrons, and the two across it 1.91 each on average. These counts move charge from anions to cations, so they compare only between sites with like neighbours, and to about 0.03 electron. In our tests such counts followed large changes of a gradient, but not always those of about 10%."]}, "run_times": {"this_property": ["r²SCAN single point with electric field gradients (12 atoms, 192 k-points): 16 s on 4 vCPUs (Intel Xeon).", "r²SCAN single point (12 atoms, 192 k-points): 24 s on 4 vCPUs (Intel Xeon).", "Together these used 2.7 vCPU-minutes."]}}